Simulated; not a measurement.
{"film": "amorphous Ga–Zn oxide (Ga:Zn = 5:1)", "defect": "an oxygen vacancy", "method": "Plane-wave PAW DFT in VASP 6.6.1, with the potentials In_d, Ga_d_GW, Zn, O and H, at 450 eV, in a periodic amorphous cell of about 72 metal atoms, made self-consistent at the one k-point (¼, ¼, ¼). Each run begins with a rough one in PBEsol, which in a charged cell gives a BRMIX warning, as it starts from neutral atoms. Every run is a single point at a structure that r²SCAN relaxed in our DFT code, in a cell that a learned potential had quenched. A defect's structure is a minimum from a search about one site. It needn't be the lowest there, nor its charge the stable one. The cell has one defect for about 100 O, and a uniform background cancels any charge. Its O are matched to the perfect film's by the least movement, which also names any vacant site, and a distance from the defect is from the nearest of that site and its H. r²SCAN and LAK are meta-GGAs, and HSE06 is a screened hybrid. A quadrupole coupling, as NMR sees it, is C_Q = eQV_zz/h, where V_zz is the largest principal value in size of the electric field gradient at the nucleus, with the atoms at rest and no spin. η is that tensor's asymmetry, from 0 to 1, and near 1 the sign of C_Q means little. Q is 2.85783 for ²H, −25.58 for ¹⁷O, 772 for ¹¹⁵In, 107 for ⁷¹Ga and 122 for ⁶⁷Zn, in mb (Pyykkö, Mol. Phys. 116, 1328, 2018), the last good to 8%. The cores are frozen, so their polarisation is left out. The atoms described are any H, any hydroxyl's O, the nearest metal to any H on metal and, where electrons are trapped, the nearby metal or pair of metals whose spheres gain most s electrons in r²SCAN. Beside an H, those must also match the metals that hold the electrons in our DFT code. If that leaves no O or no metal, the most changed one is added, which is that within 4 Å whose 1s level the defect moves most, up or down. In, Ga and Zn count as bonded to O within 2.65, 2.35 and 2.5 Å, and to H within 2.45, 2.2 and 2.25, and H to O within 1.3.", "film's_making": "The film is modelled by 8 cubic, periodic and stoichiometric cells of 174 atoms, with no surface and no hydrogen of their own. A learned potential cooled each from a melt, at 10 K/ps from 1,900 to 700 K, at no pressure. r²SCAN relaxed the cells to zero pressure, though a cube keeps a shear stress of about 1 GPa, and aged them: it put a vacancy (neutral, and +2) or a proton at each O, or a hydride beside each metal atom, relaxed, undid that and relaxed again, and kept any form that was over 0.04 eV lower with no O–O or metal–metal bond. A wider search can still find lower ones. A sputtered or ALD film isn't made so, and its structure may differ.", "known_errors": "Against PySCF's r²SCAN with all electrons in 11 small molecules, the gradients at In, Ga and Zn were on average 10 to 12% too small with the usual potentials, and 2 to 4% with semicore ones, which free the next s and p shells. With either they were about 4% too small at O, and 3% too large at H. In four cells of amorphous InGaZnO₄, semicore potentials raised In's by 10%, Ga's by 9% and Zn's by 4%. No value here is corrected for that. In five defects' cells with the usual potentials, a cutoff of 600 eV or four k-points moved an element's in r²SCAN by under 1% on average. No larger cell was tried, and no second code has repeated a film.", "lab_check": "Against seven measured couplings of Zn, Ga and O in crystalline oxides and hydroxides, r²SCAN's median miss was 20%, which misses our bar of 15%, LAK's 20% and HSE06's 18%. r²SCAN's were 20 to 26% too small at three Ga, 43% at the one Zn, and up to 17% too large at three O. With semicore potentials, which we tried afterwards, its median miss was 18%. We found none at In or H, or in a film.", "series": "Quadrupole couplings: oxygen vacancies in amorphous Ga–Zn oxide (Ga:Zn = 5:1)", "cell": {"name": "cell 3, site 145", "atoms_with_no_defect": "Ga60 Zn12 O102", "side_Å": 12.83, "film's_density_g/cm³": 5.2}, "charge": "0", "metals_about_the_vacant_site_in_the_perfect_film": "Ga3", "atoms_within_4_Å_of_the_defect_or_described_below,_by_their_numbers_in_this_cell,_xyz_in_Å": "the vacant site: 0.00 0.00 0.00; Ga 3: -0.93 0.36 0.95; Ga 59: -0.16 -1.38 -0.82; Ga 10: 1.61 0.85 -0.88; O 114: 1.58 -0.86 -1.59; O 109: 1.74 1.48 0.89; O 94: -1.28 -0.68 -2.13; O 121: -1.19 2.26 0.72; O 72: 2.11 -1.21 1.21; O 76: -0.10 0.15 2.73; O 95: 0.48 2.03 -1.83; Ga 41: 1.70 0.16 2.22; O 142: -0.91 -2.67 0.40; O 164: -2.67 -0.38 1.20; Zn 71: -1.38 1.20 -2.48; Ga 26: -2.61 -2.21 0.80; O 152: 0.11 -3.14 -1.77; Ga 36: -0.71 3.51 -0.75; O 138: 3.43 1.35 -1.16; Ga 12: 2.62 -2.40 -1.74; Ga 43: 1.71 3.26 1.46", "about_this_form": ["The perfect film here is a lower form of the cell, to which the search for this defect led."], "nuclei": [{"nucleus": "¹⁷O of atom 114", "is": "the most changed O within 4 Å", "neighbours_(and_how_many_O_each_metal_has)": "Ga at 1.86 Å (4 O), Ga at 1.86 Å (4 O), Ga at 1.97 Å (4 O)", "from_the_defect_Å": 2.4, "in_the_perfect_film": "Ga at 1.84 Å (4 O), Ga at 1.92 Å (5 O), Ga at 1.97 Å (5 O)", "moved_from_there_Å": 0.17, "in_the_perfect_film_in_r²SCAN": {"C_Q_MHz": 5.05, "η": 0.76}, "C_Q_MHz": {"r²SCAN": 5.81, "LAK": 5.44, "HSE06": 5.96}, "η": {"r²SCAN": 0.86, "LAK": 0.87, "HSE06": 0.88}}, {"nucleus": "⁷¹Ga of atom 3", "is": "a metal with a share of the trapped electrons", "neighbours": "O at 1.91, 1.92 and 1.98 Å; nearest metal Ga at 2.60 Å", "from_the_defect_Å": 1.38, "in_the_perfect_film": "O at 1.82, 1.83, 1.85 and 1.89 Å; nearest metal Ga at 3.02 Å", "moved_from_there_Å": 0.47, "s_electrons_gained_in_r²SCAN": 0.13, "in_the_perfect_film_in_r²SCAN": {"C_Q_MHz": -8.0, "η": 0.92}, "C_Q_MHz": {"r²SCAN": -16.1, "LAK": -17.8, "HSE06": -17.3}, "η": {"r²SCAN": 0.63, "LAK": 0.57, "HSE06": 0.6}}, {"nucleus": "⁷¹Ga of atom 59", "is": "a metal with a share of the trapped electrons", "neighbours": "O at 1.86, 1.94, 1.97 and 2.02 Å; nearest metal Ga at 2.60 Å", "from_the_defect_Å": 1.61, "in_the_perfect_film": "O at 1.84, 1.88, 1.92, 1.92 and 1.97 Å; nearest metal Ga at 2.84 Å", "moved_from_there_Å": 0.29, "s_electrons_gained_in_r²SCAN": 0.05, "in_the_perfect_film_in_r²SCAN": {"C_Q_MHz": 11.8, "η": 0.87}, "C_Q_MHz": {"r²SCAN": 10.3, "LAK": 11.0, "HSE06": 10.8}, "η": {"r²SCAN": 0.53, "LAK": 0.37, "HSE06": 0.46}}], "other_atoms_within_4_Å": {"columns": "the atom (and its neighbours), its distance from the defect in Å, C_Q in MHz in the perfect film in r²SCAN, the same here in r²SCAN, LAK and HSE06, and η here in r²SCAN", "rows": ["Ga 10 (4 O, was 5 O) 2.02 14.5 15.6 15.8 16.0 0.73", "O 109 (Ga3, was Ga4) 2.45 3.23 4.69 4.49 4.82 0.53", "O 94 (Ga2Zn) 2.58 4.15 4.60 4.28 4.75 0.34", "O 121 (Ga3) 2.65 5.40 5.68 5.35 5.87 0.25", "O 72 (Ga2) 2.71 5.07 -4.31 -3.96 -4.55 0.96", "O 76 (Ga3) 2.74 4.95 4.74 4.39 4.96 0.83", "O 95 (Ga3Zn) 2.77 2.43 -3.25 -3.05 -3.38 0.95", "Ga 41 (4 O) 2.80 -25.8 -25.1 -25.1 -26.2 0.33", "O 142 (Ga3) 2.85 3.78 3.78 3.46 3.91 0.46", "O 164 (Ga2Zn2) 2.95 -3.86 2.92 2.76 3.04 0.92", "Zn 71 (4 O) 3.08 -26.6 -25.8 -26.2 -26.9 0.56", "Ga 26 (4 O) 3.51 15.3 17.3 17.3 18.1 0.46", "O 152 (Ga3) 3.61 4.64 4.32 4.04 4.51 0.41", "Ga 36 (6 O) 3.66 24.4 21.2 21.4 21.7 0.29", "O 138 (Ga3) 3.86 5.36 5.46 5.03 5.72 0.49", "Ga 12 (4 O) 3.95 13.2 12.7 12.9 13.2 0.63", "Ga 43 (4 O) 3.96 17.6 17.5 17.4 18.1 0.25"]}, "run_times": ["r²SCAN ground state, with core levels and field gradients, in VASP, 2 runs (173 to 174 atoms): 595 to 692 s each on 16 vCPUs (AMD EPYC, Intel Xeon).", "LAK ground state, with core levels and field gradients, in VASP (173 atoms): 647 s on 16 vCPUs (AMD EPYC).", "HSE06 ground state, with core levels and field gradients, in VASP (173 atoms): 4,542 s on 16 vCPUs (AMD EPYC)."]}